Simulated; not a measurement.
{"material": "amorphous SiO₂/largely crystalline HfO₂ with an oxide layer of 75% Zr and 25% Gd", "family": "dipole layers between amorphous silica and largely crystalline hafnia", "design": {"dopant": "Gd", "codopant": "Zr", "share": 75}, "added_cations_1e14_per_cm2": {"Gd": 1.81, "Zr": 5.44}, "method": "Learned potentials made this structure. NEP89 quenched the two films, and PET-MAD relaxed them, and then, with every mass set to 25 u, melted the middle of the stack at 5000 K, held it at 3200 K for 4.5 ps, cooled it to 1400 K in 9 ps and then to 100 K, and relaxed it. r²SCAN in VASP at 420 eV (PAW, Γ point, dipole correction) then relaxed it for up to 12 steps, towards 0.12 eV/Å. Atoms tagged 0 stayed where the potentials put them, and those tagged 2 moved as one body. A threshold shift is the vacuum step of a blank, which is the same stack with a layer of HfO₂, less this stack's. The learned potential is poor for open 4f shells, so it melted Y in place of Gd, and only the DFT relaxation tells the two apart. There Gd is trivalent, with its 4f electrons held in the core, so their levels are left out of the gap. Our DFT code has no PAW file of Eu, Gd or Yb with 4f in the core, so VASP calculated these cells. The undoped ones are our DFT code's.", "check_against_measurements": "This method missed its check: for six elements, differences between mean shifts were 0.32 V off, where 0.25 was allowed and predicting no change gives 0.44. That supports a large change's direction, and not its size. The other quantities are unchecked. Measured with Gd alone, in other stacks: about −0.35 V from a cap of unknown dose, though +0.11 V without the gate's silicon overlayer (Caraveo-Frescas et al., Applied Physics Letters, 2012). No measured shift was compared for Zr.", "limits": "There is no silicon channel, gate metal or fixed charge, and the layer was put at the interface by hand. The potentials have no explicit long-range electrostatics. PET-MAD's energies favour large dipoles more than r²SCAN's do, so it probably exaggerates differences between layers. The slab's free faces can set its gap. The melt's height is fixed by an assumed volume for each oxide, which the added thickness mostly repeats.", "note": "This is one small glass. Its step scatters from glass to glass by 0.6 to 1.2 V, depending on the layer, so only the mean of many is a prediction. A state's shares are of its weight inside VASP's PAW spheres, and another division would give other shares.", "zero_of_the_shifts": "The blank only adds HfO₂ to HfO₂, which should shift nothing, yet its vacuum step lies 0.26 ± 0.05 V from that of the stack with no layer, for an unknown cause. So the zero of these shifts is unsure by about that much, and those from the blank were mostly more negative than the measured ones. This layer's mean shift is negative from the blank and positive from the stack with no layer, so the calculation doesn't show which way it moves a threshold.", "threshold_shift_of_all_cells_V": {"mean": -0.094, "standard_error": 0.072, "cells": 128, "mean_from_the_stack_with_no_layer": 0.171}, "r2SCAN": {"vacuum_step_hafnia_less_silica_eV": -1.383, "slab_gap_eV": 3.803, "highest_filled_state_shares": {"O": 0.88, "Si": 0.0, "Hf": 0.01, "Zr": 0.07, "Gd": 0.04}, "lowest_empty_state_shares": {"O": 0.23, "Si": 0.0, "Hf": 0.77, "Zr": 0.0, "Gd": 0.0}, "threshold_shift_V": -0.277, "largest_force_left_eV_per_angstrom": 0.262, "dopants": {"Gd": {"effective_coordination_number": 5.31, "oxygen_bond_angstrom": 2.28, "share_of_its_oxygens_on_Si": 0.4, "share_of_its_oxygens_on_Hf": 0.3}, "Zr": {"effective_coordination_number": 4.56, "oxygen_bond_angstrom": 2.044, "share_of_its_oxygens_on_Si": 0.35, "share_of_its_oxygens_on_Hf": 0.5}}, "Si_O_Si_bridges": 43, "oxygens_on_one_Si": 10, "O_O_bonds": 0}, "structure_from_the_learned_potentials": {"cell_angstrom": [10.5, 10.5, 29.0], "elements": "O O O O O O Si O O O O Si O Si O O O O O O Si Si O O O Si O O Si Si O O Si O O O Si Si O O O Si O Si O Si O O O O O Si Si Si O O Si Si O Si O Si O Si O O O Si O O O Si O Hf Hf O O Hf O Hf Hf O O Hf O O Hf O O O O O Hf Hf Hf O O O O O O Hf O Hf O O O Hf O Hf O Hf Hf Hf O O Hf O O O O O O Hf O O O O O O O O Hf O O O Hf Hf O O Hf Hf O O O O O O O Zr O O O Zr Gd O O O O Zr Zr O O O Zr Zr Gd", "tags": "01110010100100101010101110010100001011001011010001100111001001001101110112221122112222222111111122212222122211122111112121111222112112212122211111111111111111111111111", "positions_angstrom": [[5.513, 0.102, 5.468], [9.765, 0.496, 9.691], [0.185, 7.537, 16.057], [6.214, 6.778, 10.145], [1.048, 9.253, 6.232], [4.401, 6.578, 8.357], [4.314, 3.71, 9.578], [0.268, 1.223, 5.427], [9.629, 3.235, 12.538], [9.171, 1.807, 7.413], [7.974, 6.078, 5.299], [5.476, 2.996, 12.133], [6.774, 4.021, 6.278], [9.333, 6.546, 8.041], [8.392, 0.47, 11.881], [2.059, 8.61, 8.546], [9.581, 8.735, 11.109], [5.366, 3.629, 8.359], [9.285, 6.612, 9.64], [2.837, 3.448, 8.919], [5.163, 7.641, 9.273], [8.251, 4.642, 6.078], [4.366, 5.071, 10.475], [7.844, 6.821, 12.032], [7.95, 1.364, 16.8], [6.03, 10.327, 8.482], [4.247, 4.987, 6.314], [6.45, 0.237, 9.996], [10.263, 1.562, 8.566], [2.485, 8.476, 10.116], [8.074, 7.434, 7.486], [4.642, 2.486, 6.06], [9.298, 1.867, 5.793], [9.106, 3.44, 5.356], [10.209, 6.245, 12.012], [2.879, 0.58, 5.967], [6.77, 0.274, 11.599], [1.326, 5.96, 11.83], [4.71, 0.629, 7.942], [7.489, 8.835, 5.372], [6.273, 1.606, 12.393], [4.408, 0.924, 6.352], [1.862, 7.22, 10.939], [1.948, 0.597, 11.817], [7.22, 0.104, 7.429], [5.626, 5.734, 11.281], [5.75, 8.758, 8.245], [9.016, 5.047, 7.467], [2.831, 7.26, 6.411], [1.987, 2.015, 11.046], [2.048, 9.879, 10.759], [1.318, 0.357, 6.348], [1.547, 7.996, 7.138], [1.626, 3.264, 10.07], [5.109, 6.518, 12.572], [1.52, 4.614, 10.95], [7.268, 7.373, 6.053], [4.265, 6.544, 6.735], [6.35, 9.417, 12.288], [5.257, 3.793, 6.746], [1.049, 0.831, 7.885], [8.786, 10.454, 16.506], [5.643, 7.14, 6.092], [7.098, 10.354, 5.817], [4.704, 2.636, 10.742], [4.099, 8.381, 10.239], [0.276, 7.023, 7.421], [9.699, 10.334, 11.148], [2.139, 9.743, 15.482], [0.254, 2.934, 9.272], [8.124, 0.929, 5.155], [9.134, 7.166, 11.157], [4.899, 0.015, 17.203], [0.382, 1.894, 23.414], [0.382, 7.149, 23.412], [5.635, 3.047, 23.836], [7.413, 3.062, 18.852], [8.114, 1.649, 20.074], [9.136, 8.298, 23.837], [9.133, 9.734, 22.308], [1.597, 1.952, 16.537], [9.04, 9.902, 20.157], [2.127, 8.296, 23.838], [7.382, 7.15, 23.417], [7.382, 0.645, 21.828], [3.882, 0.644, 21.826], [2.132, 4.483, 22.316], [5.633, 8.298, 23.845], [9.133, 5.856, 23.786], [10.047, 1.88, 19.626], [9.712, 5.15, 15.306], [2.192, 9.995, 20.248], [7.325, 5.299, 19.389], [1.625, 8.6, 17.024], [0.444, 10.474, 19.353], [8.852, 10.384, 14.912], [7.386, 3.371, 22.021], [3.882, 5.896, 21.83], [0.385, 5.887, 21.833], [8.507, 7.173, 19.548], [0.384, 3.362, 22.023], [3.882, 7.147, 23.417], [5.629, 0.607, 23.782], [2.131, 9.732, 22.307], [6.231, 7.103, 18.422], [0.382, 8.611, 22.014], [2.135, 5.854, 23.787], [5.634, 4.487, 22.311], [5.625, 4.513, 20.19], [3.798, 3.684, 19.499], [7.539, 6.862, 14.623], [5.632, 9.735, 22.313], [9.136, 4.485, 22.314], [7.251, 8.845, 19.172], [4.579, 1.831, 19.133], [0.437, 5.652, 18.461], [4.448, 6.696, 17.281], [5.508, 9.402, 20.084], [2.13, 3.044, 23.844], [2.151, 2.862, 18.358], [3.883, 3.37, 22.026], [4.931, 5.76, 15.599], [2.072, 4.394, 20.275], [3.86, 10.182, 19.034], [7.924, 5.188, 17.47], [9.131, 0.604, 23.781], [3.883, 8.618, 22.028], [0.382, 0.638, 21.829], [10.213, 0.044, 17.322], [5.892, 3.146, 16.419], [7.381, 5.897, 21.833], [0.561, 8.41, 18.891], [5.987, 1.585, 17.642], [9.133, 3.046, 23.841], [5.63, 5.856, 23.785], [7.107, 0.446, 18.975], [7.383, 1.901, 23.41], [10.417, 6.797, 19.89], [7.382, 8.618, 22.026], [2.131, 0.602, 23.779], [3.881, 1.897, 23.412], [0.47, 3.714, 19.106], [3.46, 8.398, 18.134], [3.469, 1.809, 15.72], [1.769, 5.873, 13.383], [2.996, 0.442, 13.01], [2.577, 6.898, 16.365], [5.007, 8.89, 14.739], [10.311, 3.132, 17.261], [1.199, 5.745, 15.321], [2.045, 0.248, 17.912], [4.655, 3.381, 13.457], [9.195, 4.655, 20.183], [3.766, 10.451, 14.833], [8.57, 4.92, 13.303], [2.242, 4.063, 15.791], [8.125, 3.07, 14.628], [6.462, 4.353, 11.817], [0.32, 0.402, 12.233], [6.204, 7.845, 13.543], [9.443, 1.7, 13.717], [8.018, 9.126, 17.236], [0.449, 1.867, 14.927], [4.05, 4.969, 18.055], [8.441, 3.442, 16.542], [4.309, 3.875, 15.375], [8.626, 6.999, 16.395]]}, "structure_after_r2SCAN": {"cell_angstrom": [10.5, 10.5, 29.0], "elements": "O O O O O O Si O O O O Si O Si O O O O O O Si Si O O O Si O O Si Si O O Si O O O Si Si O O O Si O Si O Si O O O O O Si Si Si O O Si Si O Si O Si O Si O O O Si O O O Si O Hf Hf O O Hf O Hf Hf O O Hf O O Hf O O O O O Hf Hf Hf O O O O O O Hf O Hf O O O Hf O Hf O Hf Hf Hf O O Hf O O O O O O Hf O O O O O O O O Hf O O O Hf Hf O O Hf Hf O O O O O O O Zr O O O Zr Gd O O O O Zr Zr O O O Zr Zr Gd", "tags": "01110010100100101010101110010100001011001011010001100111001001001101110112221122112222222111111122212222122211122111112121111222112112212122211111111111111111111111111", "positions_angstrom": [[5.513, 0.102, 5.468], [9.746, 0.508, 9.671], [0.082, 7.736, 15.686], [6.216, 6.753, 10.099], [1.048, 9.253, 6.232], [4.401, 6.578, 8.357], [4.308, 3.683, 9.56], [0.268, 1.223, 5.427], [9.533, 3.247, 12.321], [9.171, 1.807, 7.413], [7.974, 6.078, 5.299], [5.51, 3.014, 12.064], [6.774, 4.021, 6.278], [9.333, 6.546, 8.041], [8.391, 0.372, 11.849], [2.059, 8.61, 8.546], [9.703, 8.739, 11.036], [5.366, 3.629, 8.359], [9.283, 6.616, 9.631], [2.837, 3.448, 8.919], [5.164, 7.646, 9.262], [8.251, 4.642, 6.078], [4.332, 5.046, 10.447], [7.841, 6.959, 11.987], [7.699, 1.479, 16.574], [6.03, 10.327, 8.482], [4.247, 4.987, 6.314], [6.444, 0.193, 10.01], [10.263, 1.562, 8.566], [2.507, 8.539, 10.103], [8.074, 7.434, 7.486], [4.642, 2.486, 6.06], [9.298, 1.867, 5.793], [9.106, 3.44, 5.356], [10.214, 6.276, 11.975], [2.879, 0.58, 5.967], [6.755, 0.263, 11.613], [1.331, 6.018, 11.75], [4.71, 0.629, 7.942], [7.489, 8.835, 5.372], [6.372, 1.673, 12.347], [4.408, 0.924, 6.352], [1.852, 7.297, 10.904], [1.976, 0.667, 11.798], [7.22, 0.104, 7.429], [5.593, 5.728, 11.219], [5.75, 8.758, 8.245], [9.016, 5.047, 7.467], [2.831, 7.26, 6.411], [1.977, 2.097, 11.053], [2.109, 9.96, 10.726], [1.318, 0.357, 6.348], [1.547, 7.996, 7.138], [1.605, 3.304, 10.041], [5.053, 6.509, 12.493], [1.49, 4.688, 10.856], [7.268, 7.373, 6.053], [4.265, 6.544, 6.735], [6.207, 9.503, 12.401], [5.257, 3.793, 6.746], [1.049, 0.831, 7.885], [8.502, 10.563, 16.283], [5.643, 7.14, 6.092], [7.098, 10.354, 5.817], [4.732, 2.6, 10.696], [4.115, 8.395, 10.234], [0.276, 7.023, 7.421], [9.736, 10.33, 11.113], [2.095, 9.853, 15.271], [0.243, 2.945, 9.248], [8.124, 0.929, 5.155], [9.15, 7.215, 11.126], [4.704, 0.171, 16.926], [0.093, 2.055, 23.061], [0.094, 7.31, 23.06], [5.346, 3.208, 23.483], [7.161, 3.2, 18.574], [7.856, 1.782, 19.755], [8.848, 8.459, 23.484], [8.845, 9.895, 21.956], [1.514, 2.216, 16.264], [8.755, 10.08, 19.828], [1.839, 8.457, 23.486], [7.093, 7.311, 23.064], [7.093, 0.806, 21.475], [3.593, 0.805, 21.473], [1.844, 4.644, 21.963], [5.344, 8.459, 23.492], [8.844, 6.017, 23.433], [9.782, 2.032, 19.297], [9.604, 5.267, 15.134], [1.912, 10.144, 19.925], [7.045, 5.494, 19.102], [1.437, 8.765, 16.767], [0.174, 10.631, 19.03], [8.667, 10.498, 14.696], [7.097, 3.532, 21.668], [3.594, 6.057, 21.478], [0.097, 6.048, 21.48], [8.297, 7.355, 19.191], [0.095, 3.522, 21.67], [3.593, 7.308, 23.064], [5.341, 0.768, 23.43], [1.843, 9.893, 21.954], [5.966, 7.236, 18.259], [0.094, 8.772, 21.661], [1.847, 6.015, 23.434], [5.345, 4.648, 21.958], [5.355, 4.672, 19.876], [3.515, 3.921, 19.179], [7.427, 6.928, 14.572], [5.343, 9.896, 21.96], [8.848, 4.646, 21.962], [6.974, 9.016, 18.907], [4.293, 2.05, 18.808], [0.082, 5.799, 18.042], [4.272, 6.927, 16.979], [5.224, 9.59, 19.796], [1.842, 3.204, 23.491], [1.901, 3.046, 18.138], [3.594, 3.531, 21.674], [4.774, 5.982, 15.321], [1.775, 4.688, 19.919], [3.581, 10.398, 18.776], [7.68, 5.321, 17.235], [8.843, 0.765, 23.428], [3.595, 8.779, 21.675], [0.093, 0.798, 21.476], [9.911, 0.047, 17.11], [5.832, 3.36, 16.163], [7.093, 6.058, 21.48], [0.346, 8.528, 18.599], [5.724, 1.788, 17.385], [8.844, 3.207, 23.488], [5.342, 6.017, 23.432], [6.785, 0.606, 18.702], [7.094, 2.062, 23.057], [10.187, 6.916, 19.545], [7.093, 8.779, 21.673], [1.842, 0.763, 23.426], [3.593, 2.058, 23.059], [0.184, 3.866, 18.787], [3.277, 8.624, 17.858], [3.43, 2.01, 15.623], [1.825, 5.928, 13.279], [3.056, 0.555, 12.962], [2.363, 6.997, 16.263], [4.855, 8.824, 14.86], [10.096, 3.236, 16.982], [1.039, 5.888, 15.135], [1.79, 0.449, 17.63], [4.646, 3.45, 13.337], [8.946, 4.84, 19.858], [3.786, 10.541, 14.826], [8.519, 4.98, 13.137], [2.1, 4.188, 15.592], [8.036, 3.14, 14.424], [6.475, 4.376, 11.717], [0.339, 0.433, 12.183], [6.029, 7.841, 13.578], [9.344, 1.751, 13.541], [7.682, 9.257, 16.975], [0.4, 1.921, 14.698], [3.898, 5.124, 17.69], [8.189, 3.561, 16.332], [4.197, 4.068, 15.188], [8.584, 7.13, 16.315]]}, "run_times": ["melt and quench of 2 cells with the learned potential PET-MAD, 64 runs (167 atoms): 2,199 to 8,080 s each on 4 vCPUs (AMD EPYC, Intel Xeon).", "r²SCAN relaxation in VASP, 128 runs (167 atoms): 835 to 5,429 s each on 16 vCPUs (AMD EPYC, Intel Xeon).", "HSE06 single point in VASP, 4 runs (167 atoms): 1,705 to 3,071 s each on 16 vCPUs (AMD EPYC, Intel Xeon)."]}